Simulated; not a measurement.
{"material": "amorphous C₇₈H₂₂ at 2.661 g/cm³", "family": "covalent amorphous films", "design": {"base": "C", "second": "H", "second_percent": 22, "third": null, "third_percent": 0, "fourth": null, "fourth_percent": 0, "packing": 89}, "nominal_atomic_percent": {"C": 78.0, "H": 22.0}, "method": "Learned potentials (NEPs) cooled 6 melts of about 118 atoms (starting temperature 4000 K) at 8.8 to 35 K/ps, at the design's density. Of several coolings of each, the amorphous one of lowest energy was annealed by the learned potential PET-MAD. The amorphous ones were 5 from NEP89. r²SCAN+rVV10 then relaxed each glass's atoms at 0 K. Springs hindered gas molecules from forming while it was hot, and where there is Si they also hinder any O from bonding to C or H. The density is an input. So fast a quench leaves far more dangling bonds than a real film has, and the composition may really crystallise or unmix. VASP then calculated the cells in r²SCAN+rVV10 at one k-point, without spin. A learned potential proposes how the ions follow a strain or a field, and directions in which it slides are pinned. That can leave one cell's modulus a fifth too high. The moduli are Voigt's averages, an upper bound. Neighbours are counted within 0.4 Å of the sum of their covalent radii but not across four-membered rings, and their means are over the atoms other than hydrogen. The mean bond length averages each kind of bond's median, and leaves out bonds to hydrogen. The formation energy is from the elements' crystals and molecules, with no correction. The electrons' responses are plain r²SCAN's. The spectrum is of independent electrons on a finer mesh, with the empty bands raised by HSE06's shift. The index is at 633 nm, from ε∞ in a finite field, with that spectrum's dispersion.", "check_against_measurements": {"summary": "Against measurements on deposited films, at their measured densities, this method's mean error, and its root-mean-square error in a change, were: Young's modulus 15% high and 31% (9 cases, and 4 with no value); index 31% high and 76% (10 cases, and 7 with no value); dielectric constant κ 4% low and 23% (13 cases, and 1 with no value). Over amorphous materials of all sorts, they were 1% high and 2% for 50 bond lengths, and 1% high and 13% for 53 coordination numbers. The index did no better than predicting no change. No formation energy or thermal conductivity was compared.", "properties": {"Young's modulus": {"bar": "missed, with an error in a change of 31%, against a bar of 22% and 143% for predicting no change", "least_change_taken_as_resolved": "37%"}, "dielectric constant κ": {"bar": "missed, with an error in a change of 23%, against a bar of 15% and 40% for predicting no change", "least_change_taken_as_resolved": "27%"}, "mean bond length": {"bar": "missed, with an error in a change of 2.7% among films, against a bar of 2% and 22% for predicting no change", "least_change_taken_as_resolved": "4%"}, "mean coordination number": {"bar": "missed, with an error in a change of 13% (15% among films), against a bar of 10% and 69% for predicting no change", "least_change_taken_as_resolved": "17%"}}, "failed": {"refractive index": "an error in a change of 76%, against a bar of 3.5% and 18% for predicting no change"}}, "caution": "Some of these results are doubtful; see the notes after them.", "density_g_per_cm3": {"mean": 2.661, "standard_error": 0.0, "cells": 5}, "youngs_modulus_gpa": {"mean": 473.606, "standard_error": 8.624, "cells": 5}, "mean_coordination": {"mean": 3.573, "standard_error": 0.015, "cells": 5}, "mean_bond_length_angstrom": {"mean": 1.5, "standard_error": 0.004, "cells": 5}, "formation_energy_ev_per_atom": {"mean": 0.38, "standard_error": 0.016, "cells": 5}, "pressure_gpa": {"mean": 14.089, "standard_error": 1.74, "cells": 5}, "neighbours": {"C": {"C": {"number": 3.289, "median_distance_angstrom": 1.5}, "H": {"number": 0.284, "median_distance_angstrom": 1.083}}, "H": {"C": {"number": 1.008, "median_distance_angstrom": 1.083}}}, "notes_on_the_results": {"remarks": ["1 of the 6 melts ended with crystallites or stacked layers, and is left out.", "Cell 1 gave no response to a field. Its ε∞ was very uneven or far too large, as a level in the gap can make it, and is left out.", "Cell 3 gave no response to a field. Its gap in r²SCAN is under 0.25 eV, which is too narrow for a finite field.", "Cell 4 gave no response to a field. Its ε∞ was very uneven or far too large, as a level in the gap can make it, and is left out.", "HSE06's highest filled and lowest empty levels at Γ, which may be a defect's, lie 0.89, 0.42, 0.84 eV apart in the cells. It puts the six levels on each side of the gap 0.66 eV further apart, on average, than r²SCAN does."]}, "run_times": ["melt and quenches on learned NEPs in LAMMPS, and an anneal on PET-MAD-S 1.6, 6 runs (118 to 119 atoms): 7,493 to 7,806 s each on 4 vCPUs (AMD EPYC).", "r²SCAN+rVV10 relaxation in VASP, 5 runs (118 to 119 atoms): 217 to 1,357 s each on 16 vCPUs (AMD EPYC, Intel Xeon).", "r²SCAN response to a field in VASP, 2 runs (118 atoms): 1,242 to 1,272 s each on 16 vCPUs (AMD EPYC).", "r²SCAN+rVV10 force constants in VASP, 2 runs (118 atoms): 485 to 527 s each on 16 vCPUs (AMD EPYC).", "r²SCAN+rVV10 elastic constants in VASP, 5 runs (118 to 119 atoms): 391 to 912 s each on 16 vCPUs (AMD EPYC, Intel Xeon).", "HSE06 levels in VASP, 3 runs (118 atoms): 51 to 102 s each on 16 vCPUs (AMD EPYC, Intel Xeon).", "r²SCAN optical spectrum in VASP, 3 runs (118 atoms): 319 to 468 s each on 16 vCPUs (AMD EPYC).", "r²SCAN response to a field in VASP, with no result: 87 s on 16 vCPUs (AMD EPYC)."]}